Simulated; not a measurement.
{"formula": "RbLiOsO4", "space_group": "I-4", "property": "spin–orbit splittings at the band edges", "method": {"name": "r²SCAN with spin–orbit coupling", "program": "dft", "known_error": "In our tests on 11 semiconductors with no atom heavier than tellurium, r²SCAN's split-off energies were typically 5% under the measured ones (in Carrier and Wei, arXiv:cond-mat/0403409), while its gaps are usually too narrow, and its spin splittings have had only one test against measurement (Sakano et al., arXiv:1205.3005)."}, "notes": ["The bands, and so the gap, were made self-consistent with spin–orbit coupling, with no atom moved.", "Coordinates of k are in the reciprocal axes of the conventional cell.", "The remaining notes are on the crystal's structure and ground state.", "The gap in r²SCAN is typically 20 to 30% too narrow, by our tests."], "caution": "Some of these results are doubtful; see the notes after them.", "structure": {"cell": {"a": 5.999, "c": 7.41}, "sites": [["Rb", "2a", 0, 0, 0], ["Li", "2b", 0, 0, 0.5], ["Os", "2c", 0, 0.5, 0.25], ["O", "8g", 0.1021, 0.2414, 0.3321]], "relaxed_in": "r²SCAN", "starting_structure": "a calculated one from the Alexandria database"}, "values": {"r²SCAN_gap_without_the_coupling_eV": 1.31, "r²SCAN_gap_with_the_coupling_eV": 1.25, "valence_top_at": "near k = (0.5, 0.42, 0)", "conduction_bottom_at": "near k = (0.17, 0.17, 0)", "valence_spin_splitting_meV": 17, "valence_spin_splitting_coefficient_α_eV_Å": 0.11, "conduction_spin_splitting_meV": 140}, "ground_state": {"method": "r²SCAN", "program": "dft", "energy_above_hull_meV_per_atom": 114, "magnetic_order": "none"}, "notes_on_the_results": {"notes": ["r²SCAN's gap with the coupling, 1.25 eV, is well under HSE06's with spin–orbit coupling, 2.42, which can make the spin splittings many times too large.", "Without the coupling, neither edge is a threefold level that lies clear of the other bands, so no split-off energy is given.", "Spins at the valence edge: the band's two branches lie 17 meV apart. The edge lies 0.087 Å⁻¹ from the zone-boundary point k = (0.5, 0.5, 0), where time reversal makes them meet, and 4.9 meV higher than the band there. Near that point they part by 2αk, with a linear coefficient α of 0.11 eV Å along [1 3 0] and next to nothing across it. The spins keep mostly to one axis, roughly along [1 1 0]. Their component along it makes up 95% of their squared length, with each direction of k weighted by its splitting squared. The points that are equivalent to it, or nearly, have other axes, and over them all the share is 50%. Rashba's pattern makes up 4% of the spins' squared length, with the same weights.", "Spins at the conduction edge: the band's two branches lie 141 meV apart. The edge is a valley away from the k-points at which time reversal makes them meet, so it has no linear coefficient. Of such points the band comes nearest to the edge at Γ, 46 meV higher, near which its branches part by 2αk, with α of 0.31 eV Å across [0 0 1] and next to nothing along it."]}, "run_times": {"this_property": ["r²SCAN+SOC single point with band energies (7 atoms, 4×4×4 k-mesh, with a search for the band edges over many further k-points): 10 s on 16 vCPUs (Intel Xeon)."]}}